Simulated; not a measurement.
{"formula": "Ti5Si2P", "space_group": "I4/mcm", "property": "optical response and colour of a metal", "method": {"name": "r²SCAN", "program": "dft", "known_error": "In our tests on 21 metals, its reflectance near 633 nm missed the measured one by 4 percentage points in the median, but by 19 to 28 in copper, TiN and AuAl₂, and in an earlier test by 38 in VN."}, "notes": ["The spectrum is that of independent particles, without local fields or spin–orbit coupling. The free electrons' damping isn't calculated, but taken as 0.1 eV. The transitions between bands are smeared by 0.1 eV, and their lifetimes, which would smooth peaks and dips, are left out.", "A reflectance is a flat surface's at normal incidence, and the colour is that of its mirror reflection in daylight. They and ε are means over polarisations. The film is free-standing and has that mean ε, and the sunlight is AM1.5G. The sphere is far smaller than the wavelength, and a value for a range is a mean over photon energy.", "The lowest plasmon is taken as the first energy at which ε₁ rises through zero with an ε₂ under 2, or under 5 if that zero is sharp. The strongest peak of energy loss can lie far higher. Over 8 eV ε₁ often grazes zero, so the plasmon can be many eV wide, and another zero could have counted. Its energy hasn't been tested against measurement."], "values": {"unscreened_plasma_energy_of_free_electrons_eV": 2.64, "least_unscreened_plasma_energy_over_polarisations_eV": 2.44, "polarisation_of_plasmon_and_onset": "across c", "lowest_plasmon_eV": 18.87, "interband_onset_eV": null, "reflectance_percent": {"450 nm": 46, "550 nm": 50, "633 nm": 48, "650 nm": 48}, "permittivity_at_633_nm": {"ε1": 3.9, "ε2": 17}, "interband_ε2": {"0.5 eV": 77, "0.75 eV": 34, "1 eV": 29, "1.25 eV": 24, "1.5 eV": 22, "2 eV": 18, "3 eV": 13, "5 eV": 9.0}, "colour_CIELAB": {"L*": 76, "a*": -2, "b*": 3, "C*": 4}, "sunlight_absorbed_by_an_opaque_piece_percent": 46, "daylight_through_a_10_nm_film_percent": 25, "width_of_hyperbolic_range_eV": 0.0, "absorption_of_a_small_sphere_in_water_um2_per_um3": {"400 to 700 nm": 15, "700 to 1350 nm": 6.0}, "mean_interband_ε2_from_800_to_2500_nm": 32}, "structure": {"cell": {"a": 6.442, "c": 11.516}, "sites": [["Ti", "4c", 0, 0, 0], ["Ti", "16l", 0.1648, 0.6648, 0.1521], ["Si", "8h", 0.3686, 0.8686, 0], ["P", "4a", 0, 0, 0.25]], "relaxed_in": "r²SCAN", "starting_structure": "a calculated one from the Alexandria database"}, "ground_state": {"method": "r²SCAN", "program": "dft", "energy_above_hull_meV_per_atom": 49, "magnetic_order": "none"}, "notes_on_the_results": {"notes": ["The free electrons' plasma energy is 2.64 eV (2.7 across c and 2.4 along c). The plasmon is given for light polarised across c, where the crystal conducts best. That polarisation's ε₁ first rises through zero at 1.40 eV, but with an ε₂ of 22 that is too damped to count as a plasmon. The lowest zero that is sharp, or has little loss, is the plasmon at 18.87 eV.", "For light polarised across c, the ε₂ of the transitions between bands is already over 1 at 0.3 eV, the lowest energy that is looked at, so no onset is given. A clear window, in which it stays under 1 just above the plasmon, is looked for only where the plasmon lies under 5 eV.", "The absorption of a small sphere of it in water has no strong, clear peak between 0.5 and 5 eV, but rises to 49 μm² per μm³ by 5 eV. The sphere's plasmon needs ε₁ near −3.5 and a small ε₂.", "From 5.71 eV to 6.24 eV, ε₁ is negative for one polarisation and positive for another, and that is the widest of several such stretches. But to count as hyperbolic it has to be larger in size than ε₂ in both, and no such range is 0.05 eV wide. Within that stretch it comes nearest at 6.03 eV, where ε is 1.4 + 9.6i across c and −1.3 + 9.4i along c."]}, "run_times": {"this_property": ["r²SCAN single point with independent-particle optics (16 atoms, 245 k-points, 197 bands, k·p interpolation between the k-points): 99 s on 4 vCPUs (AMD EPYC)."]}}